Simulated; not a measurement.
{"formula": "K2Pb2Ge2O7", "space_group": "P-3", "property": "refractive index and optical absorption", "method": {"name": "r²SCAN by independent particles, moved to HSE06's gap, without excitons, local fields, phonons or spin–orbit coupling", "program": "dft", "known_error": "In our tests on 54 crystals with direct gaps over 1.2 eV, it missed the refractive index measured below the gap by 3% on average, while Abbe numbers were about a quarter too high, and absorption near the edge was often only half the measured."}, "notes": ["If p, d or f levels of Pb form a band edge, spin–orbit coupling mixes them, which can shrink the spread between polarisations.", "Coordinates of k are in the reciprocal axes of the conventional cell.", "The remaining notes are on the crystal's structure and ground state.", "The gap in r²SCAN is typically 20 to 30% too narrow, by our tests."], "caution": "Some of these results are doubtful; see the notes after them.", "values": {"refractive_index_at_long_wavelengths": 1.88, "electronic_permittivity": 3.53, "refractive_index_at_589_nm": 1.93, "refractive_index_at_589_nm_by_polarisation": {"across c": 1.95, "along c": 1.9}, "birefringence_at_long_wavelengths": 0.043, "birefringence_at_589_nm": 0.057, "abbe_number": 22, "onset_of_direct_absorption_at_1_per_μm_eV": 4.38, "onset_above_band_gap_eV": 0.25, "onset_of_direct_absorption_at_10_per_μm_eV": 4.58, "direct_absorption_at_589_nm_per_μm": 0, "efficiency_of_an_ideal_solar_cell_0.5_μm_thick_by_direct_absorption_percent": 0.0}, "structure": {"cell": {"a": 5.786, "c": 7.911}, "sites": [["K", "2d", "1/3", "2/3", 0.4241], ["Pb", "2d", "1/3", "2/3", 0.8816], ["Ge", "2c", 0, 0, 0.2255], ["O", "1a", 0, 0, 0], ["O", "6g", 0.1156, 0.3274, 0.708]], "relaxed_in": "r²SCAN", "starting_structure": "a calculated one from the Materials Project"}, "ground_state": {"method": "r²SCAN", "program": "dft", "energy_above_hull_meV_per_atom": 0, "magnetic_order": "none"}, "notes_on_the_results": {"notes": ["Every transition is moved up by 0.65 eV, which makes the least direct gap 4.38 eV, as in HSE06. The band gap in HSE06 is 4.13 eV, and without phonons nothing is absorbed between the two.", "The transition across r²SCAN's least direct gap, at a point near k = (0.63, −0.31, 0.11), is allowed: its Kane energy 2|p|²/m is 1.32 eV, as a mean over polarisations (2.0 across c and 0.00 along c). Another strong transition lies only 0.05 eV higher, and isn't counted.", "Some polarisation reaches 1 per μm at 4.38 eV, and at 4.81 eV all of them do, a spread of 0.42 eV. By axis, it is first reached at 4.38 eV across c and 4.81 eV along c.", "Up to 11 eV, the mean ε₂, smoothed, has peaks of 3.7 at 5.3 eV, 4.2 at 6.6 eV and 2.3 at 9.0 eV.", "Spin–orbit coupling, which is left out, narrows the least direct gap by 0.06 eV, and may move the onsets by as much.", "The onsets share the error of HSE06's gap. In our tests on crystals other than halides to which it gave 4 to 6 eV, HSE06 missed 14 measured band gaps by 0.4 eV on average, nearly always too narrow, and 28 edges of absorption by as much, either way."]}, "run_times": {"this_property": ["HSE06 single point with band energies (13 atoms, 24 k-points, bands at 3 k-points): 16 s on 16 vCPUs (AMD EPYC).", "r²SCAN single point with independent-particle optics, 2 runs (13 atoms, 81 k-points): 12 s (1 k-point for the optics, 26 empty bands) and 6.2 min (47 empty bands) on 4 vCPUs (AMD EPYC).", "Together these used 30 vCPU-minutes."]}}